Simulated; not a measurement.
{"formula": "SrO2", "space_group": "I4/mmm", "property": "relaxed structure and ground state", "method": {"name": "MS2", "program": "VASP 6.6.1", "in_general": "The crystal is relaxed with density functional theory in VASP, a plane-wave PAW code, using MS2, a meta-GGA functional, with spin. DFT starts from a learned potential's guess (PET-MAD or PET-OMat) where that lies near the starting structure, and from the starting structure too where the guess goes far. A few collinear magnetic orders are tried wherever a moment survives, and the relaxation keeps the starting symmetry unless such an order lowers it. All this is at 0 K, for perfectly ordered crystals, without zero-point energy, spin–orbit coupling, a Hubbard U or long-range dispersion forces. VASP gives the energies, forces and stresses, and our own optimiser moves the atoms and the cell, with the stress corrected for the finite cutoff. In our tests, runs on one structure settled in states up to 0.17 eV per atom apart, and volumes were up to 8% too small."}, "structure": {"cell": {"a": 3.527, "c": 6.73}, "sites": [["Sr", "2a", 0, 0, 0], ["O", "4e", 0, 0, 0.3873]], "relaxed_in": "MS2", "starting_structure": "a measured one from the Crystallography Open Database", "before_relaxation": {"space_group": "I4/mmm", "cell": {"a": 3.55, "c": 6.55}, "sites": [["Sr", "2a", 0, 0, 0], ["O", "4e", 0, 0, 0.397]]}}, "values": {"volume_Å3_per_atom": 13.96, "density_g_per_cm3": 4.74, "formation_energy_eV_per_atom": -2.011, "band_gap_eV": 3.63, "least_direct_gap_eV": 3.63, "magnetic_order": "none"}, "measured": ["Measured at an unlisted temperature: a = 3.550 Å and c = 6.550 Å (Zeitschrift für Kristallographie 92, 344, 1935; COD 1010114). Cells that old were often given in kX units, and so may be 0.2% too short. The relaxed volume is 1.4% larger. In the measured cell, the relaxed fractional coordinates put every atom within 0.07 Å of its measured place. One O atom's nearest O in the measured crystal lies at 1.35 Å, and in the relaxed one those two lie 1.52 Å apart. Either the calculation or the measurement may be at fault, since published coordinates are often much less sure than the cell."], "notes_on_the_results": {"notes": ["Relaxed SrO₂: space group I4/mmm, 3 atoms in the primitive cell, 13.96 Å³ per atom, 4.74 g/cm³", "Neighbours: Sr has 10 O at 2.61 Å. O has 1 O at 1.52 Å and 5 Sr at 2.61 Å. The shortest Sr–Sr distance is 3.53 Å.", "Formation energy: −2.011 eV per atom, from fcc Sr (space group Fm-3m) and O₂ molecules.", "Magnetism: no moments survive from a start with parallel spins.", "Band gap (MS2): 3.63 eV, direct, at the zone-boundary point k = (0, 0, 1). Here k is in the reciprocal axes of the conventional cell."]}, "run_times": {"this_calculation": ["VASP, MS2 single point, 2 runs (3 atoms): 32 s (432 k-points) and 37 s (5×5×5 k-mesh, spin-polarised, light settings) on 4 vCPUs (AMD EPYC).", "The learned potential PET-OMat, finite-difference Hessian to precondition DFT's relaxation (3 atoms): 9 s on 4 vCPUs (Intel Xeon).", "VASP, MS2 relaxation (3 atoms, 5×5×5 k-mesh, 3 steps): 61 s on 4 vCPUs (AMD EPYC).", "VASP, MS2 single point with band energies (3 atoms, 200 k-points, bands at 146 k-points): 99 s on 4 vCPUs (AMD EPYC).", "Together these used 16 vCPU-minutes."]}}